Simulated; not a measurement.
{"formula": "EuAgW2O8", "space_group": "C2/m", "property": "Bader charges", "method": {"name": "r²SCAN, with Bader's analysis of the density", "program": "our DFT code", "known_error": "In our tests on over 100 crystals, our DFT code's and VASP's mean charges of an element differed by 0.01 e in the median, and by about 0.3 e at most, in perchlorates, where our DFT code's match a calculation with all the electrons."}, "notes": ["Sites are numbered by element in the order of the structure's list, and are given only where an element's atoms differ by 0.05 e or more.", "A Bader charge is not an oxidation state: in a salt it's usually smaller, and in an alloy it also counts how the atoms share the space.", "Our own script averages the atoms' charges, and gives any maximum of the density on a bond between two like atoms of a non-metal or metalloid to those atoms.", "The values leave out spin–orbit coupling.", "The remaining notes are on the crystal's structure and ground state.", "r²SCAN puts Eu's filled 4f levels too high, which narrows the gap of a compound of divalent Eu or closes it, and its volume can be 5% too small. It also binds trivalent Eu too weakly, by about 0.6 eV for each Eu atom beyond its usual error, in our test against measurement.", "Beside the open 4f shell of trivalent Ce, Eu or Yb, the gap in r²SCAN usually opens at the 4f levels, and was 4 to 8 times too narrow in our tests on five oxides.", "r²SCAN can choose the wrong magnetic order, or give one to a crystal that really has none."], "caution": "The crystal's structure or ground state is in some doubt; see the notes after the results.", "structure": {"cell": {"a": 10.026, "b": 10.796, "c": 7.297, "beta": 127.41}, "sites": [["Ag", "4i", 0.1884, 0, 0.5127], ["Eu", "4g", 0, 0.1925, 0], ["W", "4h", 0, 0.3326, 0.5], ["W", "4i", 0.2954, 0, 0.0331], ["O", "4i", 0.0636, 0, 0.8697], ["O", "4i", 0.4783, 0, 0.6617], ["O", "8j", 0.0507, 0.2326, 0.3588], ["O", "8j", 0.1721, 0.372, 0.0882], ["O", "8j", 0.2215, 0.3759, 0.7516]], "relaxed_in": "r²SCAN", "starting_structure": "a calculated one from the Materials Project"}, "values": {"mean_charges_e": {"Ag": 0.76, "Eu": 2.22, "W": 3.07, "O": -1.14}, "charges_of_unlike_sites_e": {"O1": -1.16, "O2": -1.23, "O3": -1.07, "O4": -1.08, "O5": -1.21}, "mean_basin_volumes_Å3": {"Ag": 19.3, "Eu": 14.4, "W": 9.1, "O": 13.1}}, "ground_state": {"method": "r²SCAN", "program": "our DFT code", "energy_above_hull_meV_per_atom": 0, "magnetic_order": "ferromagnetic", "kind_of_order_is_decided_in_this_method": false}, "notes_on_the_results": {"notes": ["The remaining notes are on the crystal's structure and ground state.", "Its Eu has a moment of about 6 μB, which marks it as trivalent, or nearly so. The real trivalent ion has no moment in its ground state, since its orbital moment, which is left out here, cancels its spin. r²SCAN also puts its one empty majority-spin 4f level at or just above the Fermi level, which closes any real gap or makes it far too narrow.", "The magnetic order is undecided, since the lowest states are too close to rank with confidence.", "The gap depends on the order: in r²SCAN and on the same k-points, another state, with opposed spins and no net moment, has a gap that is 0.06 eV wider."]}, "run_times": {"this_property": ["Our DFT code, r²SCAN single point with Bader charges (24 atoms, 5×5×5 k-mesh, spin-polarised): 2.0 min on 16 vCPUs (Intel Xeon)."]}}